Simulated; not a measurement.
{"formula": "MgZn4S5", "space_group": "P3m1", "property": "point defect", "of": {"defect": "interstitial H"}, "method": {"name": "HSE06 supercell at one k-point, with the atoms held where r²SCAN left them after a search in PBEsol, and corrected for its size", "program": "VASP 6.6.1, with our DFT code for the band gap and the permittivities, and pydefect 0.10.1 for the correction", "known_error": "Hydrogen's levels were 0.09 eV from measured ones on average in eight semiconductors, though in wide gaps it came out deep where a shallow state is also seen."}, "notes": ["Charges from +1 to −1 were calculated, in a supercell of 180 atoms whose images lie 11.5 Å apart. There, at one mean-value k-point, away from Γ, VASP relaxed eleven defect structures with PBEsol, and then, with r²SCAN, the best at each charge that the defect held. A relaxation stops, often at its first step in the second functional, once it is predicted to gain under 4 meV more in the first or 8 meV in the second, and that gain is counted. One that runs out of steps may have up to 50 meV left. The size correction (after Kumagai and Oba) uses a static permittivity of 8.0 to 8.2 by axis.", "Only its likeliest places were calculated, so a lower one may have been missed. Only the nearest neighbours are listed, so longer bonds may be left out.", "The remaining notes are on the crystal's structure and ground state.", "The gap in r²SCAN is typically 20 to 30% too narrow, by our tests."], "caution": "Some of these results are doubtful; see the notes after them.", "structure": {"cell": {"a": 3.844, "c": 31.549}, "sites": [["Mg", "1a", 0, 0, 0], ["Mg", "1a", 0, 0, 0.2048], ["Zn", "1a", 0, 0, 0.4055], ["Zn", "1a", 0, 0, 0.6023], ["Zn", "1a", 0, 0, 0.7991], ["Zn", "1b", "1/3", "2/3", 0.1022], ["Zn", "1b", "1/3", "2/3", 0.3071], ["Zn", "1b", "1/3", "2/3", 0.5039], ["Zn", "1b", "1/3", "2/3", 0.7007], ["Zn", "1b", "1/3", "2/3", 0.8974], ["S", "1a", 0, 0, 0.1269], ["S", "1a", 0, 0, 0.3313], ["S", "1a", 0, 0, 0.5281], ["S", "1a", 0, 0, 0.725], ["S", "1a", 0, 0, 0.9221], ["S", "1b", "1/3", "2/3", 0.0283], ["S", "1b", "1/3", "2/3", 0.2331], ["S", "1b", "1/3", "2/3", 0.4297], ["S", "1b", "1/3", "2/3", 0.6266], ["S", "1b", "1/3", "2/3", 0.8233]], "relaxed_in": "r²SCAN", "starting_structure": "a calculated one from the Alexandria database"}, "values": {"host_band_gap_eV": 3.45, "stable_charges": [1, -1], "transition_levels": [{"charges": "+1/-1", "above_valence_band_eV": 1.86, "below_conduction_band_eV": 1.59}]}, "ground_state": {"method": "r²SCAN", "program": "our DFT code", "energy_above_hull_meV_per_atom": 18, "magnetic_order": "none"}, "notes_on_the_results": {"notes": ["VASP then ran HSE06 on three of the defect's structures and on the perfect cell, with the atoms held. Those are the states that were stable in r²SCAN or might become so, and the hybrid hasn't tested any other charge. The valence-band top is the perfect cell's highest level, moved by r²SCAN's step from its k-point to the true top, and the gap of 3.5 eV is HSE06's by our DFT code.", "As the Fermi level rises through the gap, the defect's charge goes from +1 to −1. (+1/−1) lies 1.86 eV above the valence-band top and 1.59 eV below the conduction-band bottom. It takes more than one electron at once (negative U), and there the charge 0 lies 0.73 eV higher.", "Counting from the valence-band top, the study from r²SCAN's energies, in the same gap, has (+1/−1) at 1.80 eV.", "At a charge of +1, it has 1 S at 1.36 Å, and one Zn atom has moved 0.8 Å away from it. At a charge of −1, it has 3 Mg at 1.96 Å.", "HSE06 often makes so wide a gap too narrow, by a few tenths of an eV or, in the widest, by over 2 eV, so levels may lie further from one edge or both than is given, and one just inside the true gap may be missed."]}, "run_times": {"this_property": ["Our DFT code, r²SCAN single point (20 atoms, 36 k-points): 17 s on 4 vCPUs (AMD EPYC).", "Our DFT code, HSE06 single point (20 atoms, 36 k-points): 94 s on 16 vCPUs (AMD EPYC).", "Our DFT code, r²SCAN single point with band energies (20 atoms, 64 k-points, bands at 4 k-points): 37 s on 4 vCPUs (AMD EPYC).", "Our DFT code, r²SCAN DFPT Γ-point phonons, permittivity and Born charges with their ground state (20 atoms, 49 k-points, further k-points of its own for the field's response): 2.1 min on 16 vCPUs (AMD EPYC).", "pydefect, finite-size charge corrections, 13 runs: 3 to 5 s each on 4 vCPUs, summing to 51 s.", "Its runs, timed or not, include those on the perfect crystal, and the semilocal search for the defect's structures."]}}